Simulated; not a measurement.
{"formula": "ScPt3", "space_group": "Pm-3m", "property": "relaxed structure and ground state", "method": {"name": "revPBE", "program": "dft", "in_general": "The crystal is relaxed with density functional theory in a plane-wave PAW code, using revPBE, a GGA functional, with spin. DFT starts from a learned potential's guess (PET-MAD or PET-OMat) where that lies near the starting structure, and from the starting structure too where the guess goes far. A few collinear magnetic orders are tried wherever a moment survives, and the relaxation keeps the starting symmetry unless such an order lowers it. All this is at 0 K, for perfectly ordered crystals, without zero-point energy, spin–orbit coupling, a Hubbard U or long-range dispersion forces."}, "structure": {"cell": {"a": 4.025}, "sites": [["Sc", "1a", 0, 0, 0], ["Pt", "3c", 0, 0.5, 0.5]], "relaxed_in": "revPBE", "starting_structure": "a measured one from the Crystallography Open Database", "before_relaxation": {"space_group": "Pm-3m", "cell": {"a": 3.954}, "sites": [["Sc", "1a", 0, 0, 0], ["Pt", "3c", 0, 0.5, 0.5]]}}, "values": {"volume_Å3_per_atom": 16.3, "density_g_per_cm3": 16.05, "formation_energy_eV_per_atom": -1.029, "band_gap_eV": 0.0, "magnetic_order": "none"}, "measured": ["Measured at an unlisted temperature: a = 3.954 Å (Bronger, Journal of the Less-Common Metals 12, 63, 1967; COD 1523300). The relaxed volume is 5.5% larger."], "notes_on_the_results": {"notes": ["Relaxed ScPt₃: space group Pm-3m, 4 atoms in the primitive cell, 16.30 Å³ per atom, 16.05 g/cm³", "Neighbours: Sc has 12 Pt at 2.85 Å [cuboctahedron]. Pt has 4 Sc at 2.85 Å and 8 Pt at 2.85 Å [cuboctahedron].", "Formation energy: −1.029 eV per atom, from hcp Sc (space group P6_3/mmc, ferromagnetic in revPBE, unlike the real metal) and fcc Pt (space group Fm-3m).", "Magnetism: no moments. No lower state came from starting with parallel spins.", "Band gap (revPBE): none, so it is a metal. The density of states at the Fermi level, averaged over about 0.1 eV, is 0.81 per eV per atom."]}, "run_times": {"this_calculation": ["revPBE single point, 4 runs (4 atoms): from 3 s (500 k-points, spin-polarised, light settings) to 12 s (128 k-points, spin-polarised) on 4 vCPUs, summing to 34 s.", "revPBE relaxation, 2 runs (4 atoms): 6 s (686 k-points, 5 steps) and 8 s (3,456 k-points, 4 steps) on 4 vCPUs (AMD EPYC).", "revPBE single point with band energies (4 atoms, 686 k-points, bands at 140 k-points): 5 s on 4 vCPUs (AMD EPYC).", "Together these used 3.5 vCPU-minutes."]}}